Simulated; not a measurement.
{"formula": "BaNiCuSi", "space_group": "P6_3mc", "property": "plasma frequency and Fermi velocity", "method": {"name": "r²SCAN", "program": "The DFT code and BoltzTraP2 26.3.1", "known_error": "In our tests on 28 metals, its plasma frequencies missed the measured ones by 13% in the median and were mostly too high, most of all in the magnets Fe and FeSn, at 1.7 and 2.6 times the measured."}, "notes": ["BoltzTraP2 interpolated the bands from 260 irreducible k-points. The sums over the Fermi surface are at 300 K, without spin–orbit coupling. The plasma frequency is Drude's, unscreened. All electrons are taken to have one mean free path λ, which isn't calculated. Correlations that make electrons heavier are left out."], "structure": {"cell": {"a": 4.094, "c": 11.265}, "sites": [["Ba", "2b", "1/3", "2/3", 0], ["Ni", "2b", "1/3", "2/3", 0.2787], ["Cu", "2b", "1/3", "2/3", 0.7213], ["Si", "2a", 0, 0, 0.2602]], "relaxed_in": "r²SCAN", "starting_structure": "a calculated one from the Open Quantum Materials Database"}, "values": {"plasma_frequency_eV": 4.63, "rms_fermi_velocity_1e5_m_per_s": 5.93, "resistivity_times_mean_free_path_1e-16_ohm_m2": 14.9, "lowest_plasma_frequency_eV": 1.51, "highest_plasma_frequency_eV": 5.57, "resistivity_times_mean_free_path_along_best_axis_1e-16_ohm_m2": 10.5, "resistivity_times_mean_free_path_along_worst_axis_1e-16_ohm_m2": 93.3}, "ground_state": {"method": "r²SCAN", "program": "dft", "energy_above_hull_meV_per_atom": 36, "magnetic_order": "none"}, "notes_on_the_results": {"notes": ["The plasma frequency is 5.57 eV in the ab plane and 1.51 along c, with a root mean square of 4.63. On their own k-mesh, these sums have 0.48 states per eV and atom at the Fermi level.", "The resistivity times λ is 10.5 × 10⁻¹⁶ Ω m² in the ab plane and 93.3 along c, with a harmonic mean of 14.9."]}, "run_times": {"this_property": ["r²SCAN single point with band energies, 2 runs (8 atoms, 400 k-points): 27 s (bands at 48 k-points) and 40 s (bands at 120 k-points) on 4 vCPUs (AMD EPYC).", "r²SCAN single point with band energies, 3 runs (8 atoms, 400 k-points): from 12 s (bands at 260 k-points) to 19 s (bands at 320 k-points) on 16 vCPUs (AMD EPYC), summing to 46 s.", "BoltzTraP2, band interpolation and Boltzmann transport, 3 runs (8 atoms, 6 bands): from 8 s (48 irreducible k-points) to 9 s (260 irreducible k-points) on 4 vCPUs (AMD EPYC), summing to 26 s.", "Together these used 18 vCPU-minutes."]}}